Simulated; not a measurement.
{"formula": "V3(PO4)2", "space_group": "P2_1/c", "property": "relaxed structure and formation energy", "method": {"name": "r²SCAN+U (U = 1 eV on V)", "program": "dft", "known_error": "On oxides and halides with a U in our tests, it missed measured formation enthalpies by 0.03 eV per atom and volumes by 1% on average. Its competing phases and elements may have used any of our builds. Put on one zero, their energies agreed within 0.13 meV per atom in nine of ten, but about one magnetic run in fifty ended in another state."}, "notes": ["A learned potential took the relaxation's first steps, and DFT finished it. No distortion of lower symmetry was looked for, except any that an order of spins or orbitals brings, so the crystal may be unstable against one.", "The hull is built from a list of measured and predicted phases of these elements, in the same method. Most of those were relaxed by a learned potential and then loosely by DFT, which in a few left the potential's cell as it was.", "The energies of the metals with a U, and of O₂, F₂ and Cl₂, each have a shift that is fitted to measured formation enthalpies.", "A label such as V1 counts that element's sites, in the structure's order.", "The formation energy is relative to V's fitted energy, black P (measured enthalpies usually start from red P or else from white P, which lies higher) and O₂'s fitted energy.", "Its gap is called direct or indirect in the zone of the magnetic cell, which is twice as large as the crystal's primitive cell and folds its bands.", "In our tests on oxides, the gap in r²SCAN with a U missed measured ones by 0.5 eV on average, and was about as often too wide as too narrow.", "r²SCAN+U can choose the wrong magnetic order, or give one to a crystal that really has none."], "structure": {"cell": {"a": 5.327, "b": 8.265, "c": 9.184, "beta": 124.16}, "sites": [["V", "2a", 0, 0, 0], ["V", "4e", 0.0019, 0.1433, 0.6118], ["P", "4e", 0.348, 0.6994, 0.3092], ["O", "4e", 0.2018, 0.5831, 0.1515], ["O", "4e", 0.2069, 0.629, 0.7484], ["O", "4e", 0.2652, 0.6469, 0.4389], ["O", "4e", 0.3085, 0.2036, 0.1012]], "relaxed_in": "r²SCAN+U (U = 1 eV on V)", "before_relaxation": {"source": "a calculated one from the Materials Project", "space_group": "P2_1/c", "cell": {"a": 5.319, "b": 8.537, "c": 9.393, "beta": 123.45}, "sites": [["V", "2a", 0, 0, 0], ["V", "4e", 0.0053, 0.1435, 0.6139], ["P", "4e", 0.3371, 0.6966, 0.3004], ["O", "4e", 0.1892, 0.583, 0.1459], ["O", "4e", 0.1986, 0.6353, 0.7408], ["O", "4e", 0.2537, 0.6469, 0.429], ["O", "4e", 0.3183, 0.1987, 0.1135]]}}, "values": {"formation_energy_eV_per_atom": -2.387, "energy_above_hull_meV_per_atom": 81, "band_gap_eV": 2.28, "gap_is_direct": false, "least_direct_gap_eV": 2.31, "density_g_per_cm3": 3.4, "volume_Å3_per_atom": 12.87, "magnetic_order": "antiferromagnetic", "kind_of_order_is_decided_in_this_method": true, "net_moment_μB_per_formula_unit": 0.0, "dimensions_of_bonding": 3, "is_polar": false, "nearest_neighbours_Å": {"P–O": 1.53, "V–O": 2.08}, "neighbours": {"V1": "6 O (4 at 2.16 and 2 at 2.18 Å) [VO₆ octahedron, angles 83 to 97°]", "V2": "5 O (2 at 2.08, 1 at 2.11 and 2 at 2.12 Å)", "P": "4 O (1 at 1.53, 1 at 1.54 and 2 at 1.55 Å)", "O1, O2, O3 and O4": "1 P at 1.53 to 1.55 Å and 2 V at 2.08 to 2.18 Å"}, "shortest_distances_of_other_pairs_Å": {"V–V": 3.12}, "lowest_mixture_of_other_formulas": [{"formula": "V2O(PO4)", "space_group": "I4_1/amd", "share_of_atoms": 0.821, "formation_energy_eV_per_atom": -2.524, "structure_is_from": "the Materials Project"}, {"formula": "VPO4", "space_group": "Cmcm", "share_of_atoms": 0.154, "formation_energy_eV_per_atom": -2.574, "structure_is_from": "the Materials Project"}, {"formula": "P", "share_of_atoms": 0.026}], "energy_above_that_mixture_meV_per_atom": 81}, "notes_on_the_results": {"notes": ["Through its 6 O, V1 shares edges with 2 V, and corners with 2 V (V–O–V 122°) and 6 P. Through its 5 O, V2 shares edges with 2 V and 1 P, and corners with 1 V (V–O–V 122°) and 3 P. Through its 4 O, P shares an edge with 1 V, and corners with 6 V.", "Another structure of this formula, one from the Materials Project in space group P2_1/c too but with its atoms arranged differently, lies 57 meV per atom below the crystal. That structure has a formation energy of −2.444 eV per atom and 11.6 Å³ per atom, and is listed with 26 atoms in its primitive cell. On its own mesh of k-points, that structure's gap is 2.9 eV in r²SCAN+U (a full calculation may find another magnetic order, and a gap that differs by about 1 eV).", "Occupations of the d shells' natural orbitals, out of 1 for each spin, with U = 1 eV on V: V1, majority 0.99 × 2, 0.98, 0.12 × 2 and minority 0.11, 0.10, 0.04, 0.03 × 2; V2, majority 0.99 × 2, 0.97, 0.15, 0.10 and minority 0.12, 0.08, 0.05, 0.04, 0.03."]}, "run_times": {"relaxation_and_ground_state": ["The learned potential PET-OMat, first guess at the structure, which DFT may not use (26 atoms): 12 s on 4 vCPUs (Intel Xeon).", "r²SCAN+U single point, 25 runs (spin-polarised): from 8 s (26 atoms, 36 k-points, light settings) to 99 s (52 atoms, 60 k-points) on 16 vCPUs (AMD EPYC), summing to 8.4 min.", "r²SCAN+U single point (26 atoms, 36 k-points, light settings): 21 s on 4 vCPUs (AMD EPYC).", "r²SCAN+U relaxation, 3 runs (spin-polarised, 7 steps): from 27 s (26 atoms, 36 k-points) to 51 s (52 atoms, 16 k-points) on 16 vCPUs (AMD EPYC), summing to 1.8 min.", "r²SCAN+U single point with band energies, 2 runs (52 atoms, 60 k-points, spin-polarised): 2.4 min (bands at 28 k-points) and 3.7 min (bands at 61 k-points) on 16 vCPUs (AMD EPYC).", "Together these used 4.4 vCPU-hours."]}}